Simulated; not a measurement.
{"formula": "Cu2SnTe3", "space_group": "Imm2", "property": "electron–phonon coupling and superconductivity", "method": {"name": "An attempt at harmonic phonons and their coupling to the electrons by linear response in PBEsol, with spin–orbit coupling, and then at the isotropic Eliashberg equations, with an assumed μ* of 0.13, the conventional value (arXiv:cond-mat/9604124), which we take at the phonons' root mean square energy", "program": "dft"}, "notes": ["The second relaxation and the linear response have no dispersion forces.", "The second relaxation has no spin–orbit coupling.", "It's in PBEsol since the DFT code's linear response in r²SCAN doesn't take spin–orbit coupling.", "The remaining notes are on the crystal's structure and ground state.", "r²SCAN+rVV10 puts Cu's and Ag's filled d levels too high, so such a compound's gap is typically 0.6 to 1.1 eV too narrow, and can close."], "caution": "Some of these results are doubtful; see the notes after them.", "structure": {"cell": {"a": 4.338, "b": 12.914, "c": 6.046}, "sites": [["Cu", "4d", 0, 0.3299, 0], ["Sn", "2a", 0, 0, 0.0269], ["Te", "2b", 0, 0.5, 0.2203], ["Te", "4d", 0, 0.1801, 0.2777]], "relaxed_in": "r²SCAN+rVV10", "starting_structure": "a calculated one from the Materials Project"}, "values": {"electron_phonon_coupling_lambda": null, "superconducting_temperature_K": null}, "ground_state": {"method": "r²SCAN+rVV10", "program": "dft", "energy_above_hull_meV_per_atom": 18, "magnetic_order": "none"}, "notes_on_the_results": {"notes": ["No value is given. It is a semimetal or a poor metal, with a plasma energy of 1.3 eV in PBEsol, whose few carriers depend too much on the functional and the mesh.", "The run's numbers follow all the same. They may be far off.", "The DFT code relaxed the crystal again in PBEsol, where its volume is 1.0% smaller. Linear response gave its harmonic phonons and their coupling to the electrons, with spin–orbit coupling, on a mesh that stands for a supercell 13 Å wide. The electrons' smearing of 0.4 eV, with which the phonons were calculated, can hide a weak charge-density wave. For the sums over the Fermi surface, the phonons and their coupling were interpolated onto a much denser mesh.", "Coupling: λ = 0.10, with 0.11 states per eV per atom at PBEsol's Fermi level. The phonons that couple have a logarithmic mean of 8.0 meV and a root mean square of 12.3 meV, so λ⟨ω²⟩ = 15 meV². That product goes inversely as the mass of the atoms that move, so it weighs light atoms most, and compares the strength of scattering only between crystals of like masses. The highest phonon is 23.0 meV.", "Phonons under 7.2 meV give half of λ. By wavevector, the 20% of the zone that couples most strongly gives half. The three lowest of the 18 branches give 35%. By the atoms that move, Cu gives 0.03, Sn gives 0.02 and Te gives 0.06.", "Transition: the isotropic Eliashberg equations give none down to 0.1 K with an assumed repulsion of μ* = 0.13, or even 0.10.", "The coupling makes the electrons 1 + λ = 1.10 times as heavy, and with that their heat capacity over the temperature is γ = 1.74 mJ/(mol K²) per formula unit. The bands alone give a plasma energy of E = 1.3 eV and a Fermi speed of v = 0.39 × 10⁶ m/s, in the mean over directions. With no isotropic transition, no gap, penetration depth or coherence length is given.", "With an eighth of the points on the mesh for the Fermi surface, λ comes out 28% higher. That is usually mostly the coarser mesh's own error, and no error bar. The full mesh's density of states is within 3% of the converged one. The phonons' own mesh wasn't refined. The phonons were calculated directly at none of the wavevectors that would double the primitive cell, so an instability there could be missed. The usual correction of the interpolated phonons, from the Fermi surface's mesh, couldn't be had, so they are interpolated plainly, which can put λ a fifth or more off."], "on_the_method": {"known_error": "In our tests on 11 heavy superconductors it gave 0.4 to 3.4 times the measured transition temperatures, and typically 0.8 times. Those runs had passed the checks that this one failed."}}, "run_times": {"this_property": ["PBEsol single point, 2 runs (6 atoms): 7 s (72 k-points) and 24 s (540 k-points) on 4 vCPUs (AMD EPYC).", "PBEsol relaxation (6 atoms, 240 k-points, 6 steps): 23 s on 4 vCPUs (AMD EPYC).", "PBEsol+SOC DFPT electron–phonon coupling with its ground state, Boltzmann resistivity and Eliashberg equations (6 atoms, 243 k-points, 9-point q-mesh, 4,608-point fine k- and q-mesh): 2.6 h on 60 vCPUs (Intel Xeon).", "Together these used 158 vCPU-hours."]}}